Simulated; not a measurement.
{"formula": "BaSrO2", "space_group": "R-3m", "property": "point defect", "of": {"defect": "Tm on Sr's site"}, "method": {"name": "r²SCAN supercell at one k-point, searched from several starting structures in PBEsol, relaxed in VASP, given its energies by single points in our DFT code, corrected for its size, and set against HSE06's band edges, with the 4f electrons of Tm held in the core, as many as Tm³⁺ has", "program": "VASP 6.6.1 for the supercells' structures, with our DFT code for their energies, our DFT code for the band edges and the permittivity, and pydefect 0.10.1 for the correction", "known_error": "This sort of defect wasn't checked systematically, but donors' levels deeper than 0.1 eV were 0.4 eV from measured ones on average, and anion vacancies' 0.6 eV; any level at which the 4f shell of Tm gains or loses an electron is missing, and so is any charge that needs one; formation energies were 0.5 eV off for Schottky and Frenkel pairs, nearly all in halides, and a like calculation of neutral oxygen vacancies was 0.8 eV off. All those tests but the oxygen vacancies' had VASP's energies for the supercells, and not our DFT code's. The cells weren't relaxed again in our DFT code, which would usually change the energies only slightly."}, "notes": ["Charges from +1 to −1 were calculated, in a supercell of 48 atoms whose images lie 10.0 Å apart. There, at one mean-value k-point, away from Γ, VASP relaxed nine defect structures with PBEsol, and then, with r²SCAN, the best at each charge that the defect held. A relaxation stops, often at its first step in the second functional, once it is predicted to gain under 4 meV more in the first or 8 meV in the second, and that gain is counted. One that runs out of steps may have up to 50 meV left. The size correction (after Kumagai and Oba) uses a static permittivity of 28 to 29 by axis.", "The remaining notes are on the crystal's structure and ground state.", "The gap in r²SCAN is typically 20 to 30% too narrow, by our tests."], "caution": "Some of these results are doubtful; see the notes after them.", "values": {"host_band_gap_eV": 4.0, "stable_charges": [1, 0], "further_charges_may_be_stable": true, "transition_levels": [{"charges": "+1/0", "above_valence_band_eV": 3.99, "below_conduction_band_eV": 0.01, "kind": "shallow donor"}], "formation_energy_with_fermi_level_at_valence_band_top_eV": {"+1": -3.36, "0": 0.63}, "formation_energy_with_fermi_level_in_mid_gap_eV": -1.36, "growth_for_these_energies": {"favours_the_defect": "most", "chemical_potentials_from_elements_at_0_K_eV": {"Tm": -1.94, "Sr": -0.49}, "in_equilibrium_with": ["the phases into which the crystal would decompose, in its place", "solid BaO from the Materials Project", "solid SrO from the Materials Project", "solid Ba₂O from our own calculations", "solid BaTm₂O₄ from the Materials Project"]}}, "structure": {"cell": {"a": 3.775, "c": 18.621}, "sites": [["Ba", "3a", 0, 0, 0], ["Sr", "3b", 0, 0, 0.5], ["O", "6c", 0, 0, 0.2448]], "relaxed_in": "r²SCAN", "starting_structure": "a calculated one from the Materials Project"}, "ground_state": {"method": "r²SCAN", "program": "our DFT code", "energy_above_hull_meV_per_atom": 23, "magnetic_order": "none"}, "notes_on_the_results": {"notes": ["Aligned by the mean electrostatic potential, HSE06's valence-band top lies 0.74 eV below r²SCAN's, and its conduction-band bottom 0.32 eV above r²SCAN's, whose gap is 2.94 eV with the supercell's settings. Unless it is said below, a deep level stays put while those edges move, so its depth changes by that edge's shift.", "The formation energies and levels are from single points in our DFT code with r²SCAN, at the same k-point, on the structures that VASP relaxed: the perfect cell's and the defect's at a charge of +1. The elements' energies are our DFT code's too, as the chemical potentials are. The structures, the spins, the orbitals that decide which states count and the band masses are VASP's. So are r²SCAN's own gap and band edges above. Our DFT code holds the 4f electrons of Tm in the core too, with an f projector that was set by agreement with VASP.", "The level (+1/0) is shallow: no deeper state of its electron was found by a search that began in PBEsol, and a hydrogen-like model with a calculated band mass of 0.5 free-electron masses binds it by under 0.01 eV.", "At a charge of +1, it has 6 O at 2.34 Å, where Sr had 6 O at 2.62 Å.", "These energies put the crystal 23 meV per atom above its competing phases of other formulas, which is within the functional's error, so it is taken as level with them, which narrows the chemical potentials' range or fixes them.", "The 4f electrons of Tm are held in the core, so any band edge, level or trapping that they would bring is left out. At a charge of −1 the extra electrons spread widely from each of the search's usual starting structures that settled in PBEsol, whose conduction band lies too low. So three distorted starting structures were relaxed again at a k-point where that band lies 0.52 eV higher. None gave a settled structure with those electrons localised in the gap. A DX centre isn't ruled out.", "O₂ is taken as no richer than at 1000 K and 1 bar, and all else is at 0 K. With the Fermi level less than 3.36 eV above the valence-band top its energy is below zero, so it would form until it had pushed the Fermi level back.", "Only the nearest neighbours are listed, so longer bonds may be left out. HSE06 often makes so wide a gap too narrow, by a few tenths of an eV or, in the widest, by over 2 eV, so levels may lie further from one edge or both than is given, and one just inside the true gap may be missed. The edges' error also passes into the formation energies of charged states, and of those with a shallow or localised carrier.", "The remaining notes are on the crystal's structure and ground state.", "Learned potentials relaxed some other structures of this formula and put them higher, and DFT didn't calculate them, so one may still be lower."]}, "run_times": {"this_property": ["Our DFT code, r²SCAN single point, 2 runs: 3 s (4 atoms, 108 k-points) and 35 s (48 atoms, 1 k-point) on 4 vCPUs (Intel Xeon).", "Our DFT code, r²SCAN single point (48 atoms, 1 k-point, charged cell): 13 s on 16 vCPUs (Intel Xeon).", "Our DFT code, HSE06 single point (4 atoms, 64 k-points): 4 s on 16 vCPUs (AMD EPYC).", "Our DFT code, r²SCAN single point with band energies (4 atoms, 256 k-points, bands at 4 k-points): 4 s on 4 vCPUs (AMD EPYC 9R45).", "Our DFT code, r²SCAN DFPT Γ-point phonons, permittivity and Born charges with their ground state (4 atoms, 108 k-points, further k-points of its own for the field's response): 30 s on 4 vCPUs (Intel Xeon Platinum 8259CL).", "pydefect, finite-size charge corrections, 8 runs: 1 to 2 s each on 4 vCPUs (AMD EPYC), summing to 15 s.", "Its runs, timed or not, include those on the perfect crystal, and any on an element, but not those behind its hull of competing phases."]}}